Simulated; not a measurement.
{"formula": "SmNbO4", "space_group": "C2/c", "property": "refractive index and optical absorption", "method": {"name": "r²SCAN by independent particles, moved to HSE06's gap, without excitons, local fields, phonons or spin–orbit coupling", "program": "our DFT code"}, "notes": ["The 4f electrons of Sm are held in the core, so every transition from or to them is missing, and the real crystal can absorb light below these onsets.", "The onsets share the error of HSE06's gap. In our tests on 35 oxides of early transition metals to which it gave over 4 eV, HSE06's gap was always wider than the measured one, mostly an edge of absorption, by 1.0 eV on average.", "Coordinates of k are in the reciprocal axes of the conventional cell.", "The remaining notes are on the crystal's structure and ground state.", "Sm is calculated as trivalent, with its 4f electrons held in the core, so their moment and levels are left out. Its PAW file is pslibrary's, regenerated with an added f projector that was set by agreement with VASP.", "The gap in r²SCAN is usually too narrow, but the 4f levels that are left out, above all Pr's and Tb's, can really lie inside a wide gap, and make the real one narrower still."], "values": {"refractive_index_at_long_wavelengths": 2.09, "electronic_permittivity": 4.37, "refractive_index_at_589_nm": 2.13, "refractive_index_at_589_nm_by_polarisation": {"along b": 2.08, "nearly perpendicular to the bc plane": 2.12, "at 7° from c": 2.19}, "birefringence_at_long_wavelengths": 0.099, "birefringence_at_589_nm": 0.109, "abbe_number": 36, "onset_of_direct_absorption_at_1_per_μm_eV": 5.37, "onset_above_band_gap_eV": 0.12, "onset_of_direct_absorption_at_10_per_μm_eV": 5.73, "direct_absorption_at_589_nm_per_μm": 0, "efficiency_of_an_ideal_solar_cell_0.5_μm_thick_by_direct_absorption_percent": 0.0}, "structure": {"cell": {"a": 7.204, "b": 11.203, "c": 5.151, "beta": 131.66}, "sites": [["Sm", "4e", 0, 0.1285, 0.25], ["Nb", "4e", 0, 0.6075, 0.25], ["O", "8f", 0.1553, 0.2916, 0.6604], ["O", "8f", 0.2437, 0.4671, 0.1927]], "relaxed_in": "r²SCAN", "starting_structure": "a calculated one from the Materials Project"}, "ground_state": {"method": "r²SCAN", "program": "our DFT code", "energy_above_hull_meV_per_atom": 0, "magnetic_order_without_4f_moments": "none"}, "notes_on_the_results": {"notes": ["Every transition is moved up by 1.06 eV, which makes the least direct gap 5.35 eV, as in HSE06. The band gap in HSE06 is 5.25 eV, and without phonons nothing is absorbed between the two.", "The transition across r²SCAN's least direct gap, at the zone-boundary point k = (0, 1, 0), is allowed: its Kane energy 2|p|²/m is 1.10 eV, as a mean over polarisations.", "Some polarisation reaches 1 per μm at 5.35 eV, and at 5.68 eV all of them do, a spread of 0.33 eV. The first polarisation lies at 28° from c and the last along b, 90° apart.", "Up to 12 eV, the mean ε₂, smoothed, has peaks of 5.8 at 6.6 eV and 7.3 at 9.4 eV."], "on_the_method": {"known_error": "We have no test with 4f electrons held in the core, and in our tests on 54 other crystals with direct gaps over 1.2 eV, it missed the refractive index measured below the gap by 3% on average."}}, "run_times": {"this_property": ["Our DFT code, HSE06 single point with band energies (12 atoms, 32 k-points, bands at 5 k-points): 48 s on 16 vCPUs (AMD EPYC).", "Our DFT code, r²SCAN single point with independent-particle optics, 2 runs (12 atoms, 120 k-points): 13 s (1 k-point for the optics, 41 empty bands) and 3.0 min (55 empty bands) on 4 vCPUs (AMD EPYC).", "Together these used 26 vCPU-minutes."]}}